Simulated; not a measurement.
{"formula": "CdV2O4", "space_group": "I4_1/a", "property": "Bader charges", "method": {"name": "r²SCAN+U (U = 1 eV on V), with Bader's analysis of the density", "program": "our DFT code", "known_error": "In our tests on over 100 crystals, our DFT code's and VASP's mean charges of an element differed by 0.01 e in the median, and by about 0.3 e at most, in perchlorates, where our DFT code's match a calculation with all the electrons."}, "notes": ["A Bader charge is not an oxidation state: in a salt it's usually smaller, and in an alloy it also counts how the atoms share the space.", "Our own script averages the atoms' charges, and gives any maximum of the density on a bond between two like atoms of a non-metal or metalloid to those atoms.", "The remaining notes are on the crystal's structure and ground state.", "In our tests on oxides, the gap in r²SCAN with a U missed measured ones by 0.5 eV on average, and was about as often too wide as too narrow.", "r²SCAN+U can choose the wrong magnetic order, or give one to a crystal that really has none.", "With a U, an order of the d orbitals can distort a crystal far more than it really does."], "values": {"mean_charges_e": {"Cd": 1.28, "V": 1.94, "O": -1.29}, "mean_basin_volumes_Å3": {"Cd": 16.4, "V": 8.2, "O": 12.5}}, "structure": {"origin_choice": 2, "cell": {"a": 6.232, "c": 8.508}, "sites": [["Cd", "4a", 0, 0.25, 0.125], ["V", "8d", 0, 0, 0.5], ["O", "16f", 0.0096, 0.0369, 0.735]], "relaxed_in": "r²SCAN+U (U = 1 eV on V)", "starting_structure": "a measured one from the Crystallography Open Database"}, "ground_state": {"method": "r²SCAN+U", "program": "our DFT code", "energy_above_hull_meV_per_atom": 0, "magnetic_order": "antiferromagnetic", "kind_of_order_is_decided_in_this_method": false}, "notes_on_the_results": {"notes": ["The remaining notes are on the crystal's structure and ground state.", "The crystal's relaxation began in space group Fd-3m with 14 atoms in the primitive cell, and didn't keep that symmetry."]}, "run_times": {"this_property": ["Our DFT code, r²SCAN+U single point with Bader charges (28 atoms, 108 k-points, spin-polarised): 91 s on 16 vCPUs (AMD EPYC)."]}}